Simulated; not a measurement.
{"formula": "Mg2Cu2Ge", "space_group": "C2/c", "property": "electric field gradients and quadrupole couplings", "method": {"name": "r²SCAN", "program": "dft", "known_error": "In our tests on 74 crystals, 83 quadrupole couplings of various elements lay typically 10% from the measured ones, and within 25% four times in five, though small ones can be far off."}, "notes": ["The gradients are for atoms at rest. Vzz is the tensor's principal value of largest size. A coupling is the size of eQVzz/h, for the isotope's tabulated quadrupole moment Q (Stone, IAEA, INDC(NDS)-0833, 2021)."], "caution": "Some of these results are doubtful; see the notes after them.", "structure": {"cell": {"a": 8.827, "b": 5.764, "c": 6.662, "beta": 110.29}, "sites": [["Mg", "8f", 0.1669, 0.0838, 0.1522], ["Cu", "8f", 0.1079, 0.3437, 0.4551], ["Ge", "4e", 0, 0.6996, 0.25]], "relaxed_in": "r²SCAN", "starting_structure": "a calculated one from the Alexandria database"}, "values": {"sites": {"Mg": {"Vzz_1e21_V_per_m2": -1.1, "asymmetry": 0.93, "isotope": "25Mg", "quadrupole_coupling_size_MHz": 5.27, "highest_NQR_line_MHz": 1.41}, "Cu": {"Vzz_1e21_V_per_m2": 3.39, "asymmetry": 0.38, "Vzz_axis": "at 70° to its shortest bond (to Ge)", "isotope": "63Cu", "quadrupole_coupling_size_MHz": 18.0, "highest_NQR_line_MHz": 9.21}, "Ge": {"Vzz_1e21_V_per_m2": -4.26, "asymmetry": 0.14, "isotope": "73Ge", "quadrupole_coupling_size_MHz": 20.2, "highest_NQR_line_MHz": 3.36}}}, "ground_state": {"method": "r²SCAN", "program": "dft", "energy_above_hull_meV_per_atom": 95, "magnetic_order": "none"}, "notes_on_the_results": {"notes": ["By Löwdin's projections, Cu's d orbitals hold 9.81 electrons, and dxy + dx²−y² − (dxz + dyz)/2 − dz² is −0.03, with z along the axis of Vzz. These counts move charge from anions to cations, so they compare only between sites with like neighbours, and to about 0.03 electron. A positive imbalance makes Vzz more positive, but uneven p orbitals, which aren't counted, often outweigh it.", "At Mg and Ge, a coarser mesh of k-points may change the gradient by up to a quarter, or by 0.04 × 10²¹ V/m² where it is small.", "Where the asymmetry is near 1, Vzz's sign and axis say little."]}, "run_times": {"this_property": ["r²SCAN single point with electric field gradients, 2 runs (10 atoms): 25 s (1,296 k-points) and 46 s (2,816 k-points) on 16 vCPUs.", "r²SCAN single point (10 atoms, 588 k-points): 20 s on 16 vCPUs (AMD EPYC).", "Together these used 24 vCPU-minutes."]}}